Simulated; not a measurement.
{"material": "amorphous Ba₀.₉Ti₀.₁O₁.₁ on GaN", "family": "amorphous insulators on GaN and silicon carbide", "design": {"channel": "GaN", "host": "Ba", "guest": "Ti", "share": 0.1, "nitrogen": 0}, "what": "one cell of amorphous Ba₀.₉Ti₀.₁O₁.₁", "formula": "Ba39Ti4O47", "method": "Quenched from the melt with the learned potential PET-MAD, which also gave the vibrations, and relaxed with its cell in r²SCAN (our DFT code). The gap with vibrations is from one snapshot, so its difference from the gap at rest is noisy. A gap is at Γ. It passes over one filled level for every 20 anions, and up to as many empty ones that are spread over fewer than ten atoms. Our DFT code is version 0.2.0, and VASP is version 6.6.1, in our patched build r10. PET-MAD gives forces in two ways, as the gradient of its energy and by a quicker direct prediction, which needn't agree with it. This cell was quenched with the gradient, and the glasses in the method's own check against measurements with the direct forces. The optical permittivity is from r²SCAN in VASP.", "check_against_measurements": {"summary": "Barriers for holes were compared with 18 photoemission values from three groups, mostly of simple oxides on GaN. A change of insulator within one group's values was 0.63 eV off, against 1.03 eV for predicting no change, but among the metal oxides alone it was hardly better than predicting no change. Barriers for electrons failed the same check (1.6 eV off, no better than no change), and oxynitrides, the interface's own dipole and the other properties are unchecked.", "properties": {"barrier for holes": {"bar": "missed, with an error in a change of 0.63 eV, where 0.5 was allowed and predicting no change gives 1.03", "least_change_taken_as_resolved": "0.65 eV"}}, "failed": {"barrier for electrons": "an error in a change of 1.63 eV, against a bar of 0.50 and 1.60 for predicting no change"}}, "known_limit": "Against 12 measured cases on GaN and SiC, ten of this method's conduction edges were within about 0.8 eV, as often high as low. MgO's was about 3 eV too low, and that of an oxide of Al and Ti 1.5 eV too high. So a change in the barrier for electrons between insulators was no better than predicting none.", "caveats": ["By our own rule, a cell is partly crystallised if its cations' strongest Bragg peak is over half a perfect crystal's. Glassy ones have 0.15 to 0.4 of it, and some lie between.", "The hybrid's gaps of these glasses can miss those of real films by about 2 eV either way. Silica's is 9.9 eV against a measured 8.9 (Afanas'ev and Stesmans, 2000), and MgO's barriers on GaN are 2.3 eV for holes and 0.1 for electrons, against a measured 1.2 and 2.8 (Supardan and colleagues, 2019)."], "quench_ps": 13.8, "partly_crystallised": false, "density_g_cm3": 4.762, "optical_permittivity_zz": 3.402, "gap_ev": {"r2scan": 2.329, "hse06": 3.172, "dielectric_dependent_pbe0": 4.234, "dielectric_dependent_pbe0_with_vibrations": 4.005}, "cations": {"Ba": {"anions_around": 4.769, "median_bond_angstrom": 2.645}, "Ti": {"anions_around": 4.0, "median_bond_angstrom": 1.823}}, "largest_force_left_ev_angstrom": 0.05, "structure_from_learned_potential": {"lattice_angstrom": [[13.103, 0.0, 0.0], [0.0, 13.103, 0.0], [0.0, 0.0, 13.103]], "sites_fractional": [["Ba", 0.3179, 0.4674, 0.2617], ["Ba", 0.0416, 0.8403, 0.516], ["Ba", 0.3969, 0.1799, 0.2376], ["O", 0.6585, 0.9771, 0.9588], ["O", 0.0275, 0.6775, 0.0472], ["O", 0.3951, 0.3363, 0.6533], ["O", 0.1958, 0.3812, 0.3932], ["O", 0.5652, 0.1871, 0.8308], ["Ba", 0.7704, 0.2138, 0.3543], ["O", 0.513, 0.9122, 0.4159], ["Ba", 0.4511, 0.5875, 0.0724], ["O", 0.6577, 0.8482, 0.2467], ["O", 0.697, 0.4044, 0.3552], ["O", 0.4585, 0.3368, 0.1437], ["Ba", 0.5541, 0.7916, 0.5667], ["O", 0.3456, 0.5106, 0.9241], ["O", 0.7375, 0.2415, 0.0852], ["O", 0.3873, 0.0624, 0.6115], ["O", 0.6825, 0.9102, 0.6782], ["Ba", 0.5577, 0.1154, 0.5124], ["O", 0.9319, 0.4318, 0.9541], ["O", 0.4743, 0.996, 0.2156], ["Ba", 0.0494, 0.7775, 0.8883], ["Ba", 0.6565, 0.7881, 0.0448], ["Ba", 0.3188, 0.9581, 0.3702], ["O", 0.2293, 0.1413, 0.3374], ["O", 0.4796, 0.7547, 0.9908], ["Ba", 0.3853, 0.9063, 0.0684], ["Ti", 0.0832, 0.6182, 0.6723], ["Ba", 0.0419, 0.0833, 0.7623], ["O", 0.65, 0.0627, 0.3245], ["Ba", 0.1785, 0.0173, 0.9913], ["O", 0.8321, 0.8464, 0.5156], ["Ba", 0.0529, 0.4675, 0.4707], ["Ti", 0.3093, 0.9529, 0.6508], ["O", 0.898, 0.9879, 0.6754], ["Ba", 0.5711, 0.3489, 0.727], ["Ti", 0.5762, 0.951, 0.2968], ["O", 0.0188, 0.8614, 0.3328], ["Ba", 0.7678, 0.654, 0.7271], ["O", 0.448, 0.2358, 0.409], ["Ba", 0.0845, 0.028, 0.2669], ["O", 0.2008, 0.2865, 0.8375], ["O", 0.0002, 0.9746, 0.9082], ["O", 0.9096, 0.2238, 0.823], ["Ba", 0.2812, 0.2419, 0.5044], ["Ba", 0.828, 0.9246, 0.3355], ["O", 0.0746, 0.6566, 0.5399], ["O", 0.2376, 0.9267, 0.1939], ["O", 0.3752, 0.0995, 0.9792], ["Ba", 0.3484, 0.1695, 0.785], ["Ba", 0.8229, 0.208, 0.6356], ["O", 0.233, 0.912, 0.5423], ["Ba", 0.8161, 0.9263, 0.8566], ["Ba", 0.1642, 0.5387, 0.012], ["Ba", 0.9498, 0.4173, 0.7544], ["O", 0.7634, 0.0583, 0.5153], ["Ba", 0.3396, 0.7366, 0.8488], ["O", 0.7923, 0.7409, 0.8975], ["Ti", 0.7917, 0.9489, 0.595], ["O", 0.6564, 0.2865, 0.566], ["O", 0.6806, 0.5989, 0.1276], ["Ba", 0.1077, 0.2755, 0.2501], ["Ba", 0.8589, 0.5972, 0.0218], ["Ba", 0.1406, 0.7584, 0.1807], ["O", 0.9606, 0.6293, 0.7357], ["Ba", 0.2759, 0.4493, 0.7493], ["O", 0.2309, 0.0082, 0.7526], ["Ba", 0.5473, 0.9917, 0.8013], ["Ba", 0.3427, 0.3187, 0.9984], ["Ba", 0.6399, 0.644, 0.3173], ["O", 0.6391, 0.6269, 0.5374], ["Ba", 0.8727, 0.1004, 0.0842], ["O", 0.9178, 0.3426, 0.5421], ["O", 0.2677, 0.6124, 0.1512], ["O", 0.1063, 0.4821, 0.6568], ["O", 0.496, 0.5334, 0.2948], ["O", 0.4051, 0.8606, 0.7011], ["Ba", 0.0588, 0.2859, 0.9668], ["O", 0.8966, 0.098, 0.2693], ["O", 0.0609, 0.1424, 0.098], ["O", 0.1782, 0.666, 0.7606], ["Ba", 0.6375, 0.4084, 0.1753], ["Ba", 0.7744, 0.3248, 0.9165], ["Ba", 0.5749, 0.1363, 0.0271], ["O", 0.2199, 0.8276, 0.9674], ["Ba", 0.5207, 0.4075, 0.4481], ["O", 0.7558, 0.4568, 0.7419], ["O", 0.195, 0.3672, 0.1127], ["Ba", 0.7608, 0.4608, 0.5286]]}, "structure_after_r2scan": {"lattice_angstrom": [[13.046, 0.28, 0.548], [0.28, 12.635, -0.167], [0.548, -0.167, 13.357]], "sites_fractional": [["Ba", 0.3324, 0.4652, 0.2399], ["Ba", 0.0146, 0.8378, 0.5412], ["Ba", 0.4202, 0.1502, 0.2449], ["O", 0.6544, 0.9855, 0.9621], ["O", 0.0441, 0.6816, 0.0848], ["O", 0.3934, 0.3293, 0.6288], ["O", 0.192, 0.3847, 0.375], ["O", 0.581, 0.3295, 0.9108], ["Ba", 0.7472, 0.2165, 0.3046], ["O", 0.5106, 0.871, 0.4103], ["Ba", 0.5092, 0.5652, 0.9921], ["O", 0.6765, 0.8373, 0.2488], ["O", 0.7107, 0.4246, 0.343], ["O", 0.4491, 0.3138, 0.1421], ["Ba", 0.559, 0.7906, 0.5728], ["O", 0.395, 0.5144, 0.8511], ["O", 0.7534, 0.2362, 0.1067], ["O", 0.3656, 0.0604, 0.5816], ["O", 0.6756, 0.9009, 0.7181], ["Ba", 0.5461, 0.1374, 0.5127], ["O", 0.9408, 0.449, 0.9451], ["O", 0.4687, 0.9345, 0.2103], ["Ba", 0.0519, 0.7873, 0.9122], ["Ba", 0.6577, 0.8038, 0.0556], ["Ba", 0.3115, 0.924, 0.3924], ["O", 0.2379, 0.1154, 0.3285], ["O", 0.5059, 0.7616, 0.9454], ["Ba", 0.3495, 0.802, 0.1056], ["Ti", 0.0934, 0.6309, 0.671], ["Ba", 0.0393, 0.0842, 0.7489], ["O", 0.6087, 0.0613, 0.3202], ["Ba", 0.2136, 0.0295, 0.9597], ["O", 0.7979, 0.8194, 0.5398], ["Ba", 0.0516, 0.4754, 0.4742], ["Ti", 0.2935, 0.9588, 0.6474], ["O", 0.8872, 0.9819, 0.6646], ["Ba", 0.5682, 0.4136, 0.7427], ["Ti", 0.5682, 0.9267, 0.2954], ["O", 0.9918, 0.8503, 0.3552], ["Ba", 0.7745, 0.6904, 0.7596], ["O", 0.4427, 0.2474, 0.3992], ["Ba", 0.0874, 0.0057, 0.2663], ["O", 0.2199, 0.2876, 0.8423], ["O", 0.0086, 0.99, 0.9062], ["O", 0.8957, 0.2267, 0.8031], ["Ba", 0.2703, 0.2394, 0.4865], ["Ba", 0.8111, 0.9256, 0.359], ["O", 0.117, 0.6641, 0.5397], ["O", 0.2183, 0.8455, 0.2536], ["O", 0.4088, 0.112, 0.9349], ["Ba", 0.3686, 0.178, 0.7554], ["Ba", 0.8168, 0.2056, 0.6207], ["O", 0.1918, 0.9272, 0.5687], ["Ba", 0.8168, 0.9561, 0.8602], ["Ba", 0.1872, 0.5595, 0.0027], ["Ba", 0.9325, 0.4246, 0.7469], ["O", 0.7286, 0.0388, 0.531], ["Ba", 0.3476, 0.7228, 0.8217], ["O", 0.8256, 0.767, 0.9295], ["Ti", 0.7686, 0.9369, 0.6147], ["O", 0.6542, 0.3045, 0.573], ["O", 0.6728, 0.5884, 0.1019], ["Ba", 0.1286, 0.2709, 0.2338], ["Ba", 0.8697, 0.6061, 0.0457], ["Ba", 0.0959, 0.7093, 0.261], ["O", 0.9662, 0.6847, 0.7114], ["Ba", 0.2683, 0.4453, 0.7343], ["O", 0.2363, 0.0285, 0.7606], ["Ba", 0.5122, 0.9378, 0.8567], ["Ba", 0.3667, 0.325, 0.9787], ["Ba", 0.6269, 0.6402, 0.3266], ["O", 0.5953, 0.6051, 0.525], ["Ba", 0.9022, 0.0868, 0.0817], ["O", 0.92, 0.3549, 0.5534], ["O", 0.3347, 0.6011, 0.0959], ["O", 0.0952, 0.4871, 0.6562], ["O", 0.4894, 0.5251, 0.3049], ["O", 0.3888, 0.8551, 0.6795], ["Ba", 0.0687, 0.2959, 0.9665], ["O", 0.8938, 0.0822, 0.2682], ["O", 0.0838, 0.1341, 0.0977], ["O", 0.1761, 0.6561, 0.7729], ["Ba", 0.621, 0.4143, 0.1814], ["Ba", 0.7759, 0.3385, 0.9355], ["Ba", 0.5806, 0.1644, 0.0218], ["O", 0.2405, 0.8323, 0.9563], ["Ba", 0.4999, 0.4251, 0.4717], ["O", 0.7449, 0.4972, 0.7522], ["O", 0.1883, 0.3818, 0.0898], ["Ba", 0.7542, 0.4684, 0.5205]]}, "run_times": ["r²SCAN and HSE06 on the channel's crystal in our DFT code (4 atoms): 11 s on 16 vCPUs (Intel Xeon).", "melt and quench of the insulator on the channel with PET-MAD, 10 runs (274 atoms): 467 to 1,248 s each on 16 vCPUs (AMD EPYC, Intel Xeon).", "r²SCAN relaxation of the stack in our DFT code, 10 runs (364 atoms): 700 to 2,162 s each on 16 vCPUs (Intel Xeon).", "melt, quench and vibrations of the glass with PET-MAD, on its energy's gradient, 6 runs (90 atoms): 3,098 to 3,231 s each on 4 vCPUs (AMD EPYC).", "r²SCAN relaxation of the glass in our DFT code, 6 runs (90 atoms): 331 to 1,388 s each on 16 vCPUs (AMD EPYC, Intel Xeon).", "levels of the glass in our DFT code, once with HSE06 and twice with dielectric-dependent PBE0, 6 runs (90 atoms): 268 to 1,055 s each on 16 vCPUs (AMD EPYC, Intel Xeon)."]}